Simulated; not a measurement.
{"formula": "Ba5AlRu2O11", "space_group": "Pnma", "property": "band gap", "method": {"name": "HSE06, without phonons or spin–orbit coupling", "program": "dft", "known_error": "In our one test on a magnet of a 4d or 5d metal HSE06's gap was about 2 eV wider than the measured one, and in 44 magnetic insulators of 3d metals it missed by 0.7 eV on average."}, "notes": ["Whether the gap is direct is judged in the zone of the magnetic cell, which is twice as large as the crystal's primitive cell and folds its bands.", "The remaining notes are on the crystal's structure and ground state.", "r²SCAN can choose the wrong magnetic order, or give one to a crystal that really has none."], "caution": "The crystal's structure or ground state is in some doubt; see the notes after the results.", "values": {"band_gap_eV": 1.98, "gap_type": "direct", "least_direct_gap_eV": 1.98}, "structure": {"cell": {"a": 18.844, "b": 5.803, "c": 11.041}, "sites": [["Ba", "4c", 0.027, 0.25, 0.1074], ["Ba", "4c", 0.068, 0.25, 0.4697], ["Ba", "4c", 0.2502, 0.25, 0.8718], ["Ba", "4c", 0.327, 0.25, 0.5481], ["Ba", "4c", 0.3616, 0.25, 0.1913], ["Al", "4c", 0.189, 0.25, 0.238], ["Ru", "4c", 0.0676, 0.25, 0.7918], ["Ru", "4c", 0.4349, 0.25, 0.7967], ["O", "4c", 0.1496, 0.25, 0.6892], ["O", "4c", 0.2297, 0.25, 0.0958], ["O", "4c", 0.2498, 0.25, 0.3563], ["O", "4c", 0.406, 0.25, 0.9587], ["O", "4c", 0.4704, 0.25, 0.6232], ["O", "8d", 0.0149, 0.0198, 0.68], ["O", "8d", 0.1001, 0.014, 0.8948], ["O", "8d", 0.1364, 0.0009, 0.2509]], "relaxed_in": "r²SCAN", "starting_structure": "a calculated one from the Materials Project"}, "ground_state": {"method": "r²SCAN", "program": "dft", "energy_above_hull_meV_per_atom": 0, "band_gap_eV": 0.66, "magnetic_order": "antiferromagnetic"}, "notes_on_the_results": {"notes": ["The remaining notes are on the crystal's structure and ground state.", "The ground state leaves out spin–orbit coupling, which is strong on Ru, and can change or remove the moments, and with them the order and any gap."]}, "run_times": {"this_property": ["HSE06 single point with band energies (152 atoms, 2 k-points, bands at 3 k-points, spin-polarised): 3.2 min on 32 vCPUs (AMD EPYC)."]}}